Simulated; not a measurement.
{"formula": "BaAsSe3", "space_group": "P2_1/c", "property": "electronic permittivity and Born charges", "method": {"name": "HSE06 perturbation theory, with the ions held, on the structure from r²SCAN+rVV10", "program": "dft", "known_error": "In our tests of HSE06 on 19 crystals without moments, the electronic permittivity was typically 2% from the measured one, and at worst 35% too low."}, "notes": ["The indices and the reflectance, at normal incidence, hold well below the gap and above the vibrations, and the polarisability is by Clausius and Mossotti's relation. A single permittivity is a mean over directions, and the single index and the reflectance follow from the mean electronic permittivity. The principal indices are listed lowest first, and the birefringence is their spread.", "Tensors have x along a and y in the plane of a and b, and a Born tensor is that of the atom at its site's listed position, with a row for each direction of the field. An element's sites are numbered in the structure's order.", "The structure's stability wasn't tested in HSE06.", "The remaining notes are on the crystal's structure and ground state.", "The gap in r²SCAN+rVV10 is typically 20 to 30% too narrow, by our tests."], "caution": "Some of these results are doubtful; see the notes after them.", "values": {"electronic_permittivity": 6.02, "refractive_index": 2.45, "principal_refractive_indices": [2.427, 2.446, 2.49], "birefringence": 0.063, "reflectance_below_the_gap": 0.177, "electronic_polarisability_Å3_per_formula_unit": 22.5, "electronic_permittivity_tensor": [[5.99, 0, -0.04], [0, 5.89, 0], [-0.04, 0, 6.2]], "born_charges_e": [{"site": "Ba", "mean": 2.66, "tensor": [[2.71, 0.07, -0.14], [0.22, 2.56, -0.13], [0.05, -0.41, 2.72]]}, {"site": "As", "mean": 1.72, "tensor": [[1.77, -0.21, -0.26], [-0.18, 1.64, -0.13], [0.05, -0.14, 1.73]]}, {"site": "Se1", "mean": -1.44, "tensor": [[-1.38, 0.29, 0.31], [0.3, -1.77, -0.14], [0.21, -0.09, -1.17]]}, {"site": "Se2", "mean": -1.42, "tensor": [[-1.59, 0.13, 0.01], [-0.07, -1.2, -0.2], [-0.25, -0.5, -1.46]]}, {"site": "Se3", "mean": -1.52, "tensor": [[-1.5, -0.05, 0.07], [-0.18, -1.23, -0.24], [-0.06, 0.22, -1.82]]}]}, "structure": {"cell": {"a": 7.187, "b": 8.158, "c": 12.392, "beta": 124.15}, "sites": [["Ba", "4e", 0.207, 0.1025, 0.2495], ["As", "4e", 0.1257, 0.614, 0.067], ["Se", "4e", 0.1269, 0.1938, 0.9536], ["Se", "4e", 0.2936, 0.7083, 0.965], ["Se", "4e", 0.3602, 0.5047, 0.2722]], "relaxed_in": "r²SCAN+rVV10", "starting_structure": "a calculated one from the Alexandria database"}, "ground_state": {"method": "r²SCAN+rVV10", "program": "dft", "energy_above_hull_meV_per_atom": 11, "magnetic_order": "none"}, "notes_on_the_results": {"notes": ["Those differ slightly, which adds to the error of any difference between the runs, and can by itself fail a check.", "The field's first k-mesh was too coarse, so HSE06's response is from a finer one."]}, "run_times": {"this_property": ["HSE06 single point (20 atoms, 8 k-points): 35 s on 16 vCPUs (Intel Xeon).", "HSE06 DFPT permittivity and Born charges with their ground state (20 atoms, 8 k-points): 12 min on 32 vCPUs (AMD EPYC).", "r²SCAN DFPT permittivity and Born charges with their ground state (20 atoms, 8 k-points): 3.9 min on 16 vCPUs (Intel Xeon).", "r²SCAN DFPT permittivity and Born charges with their ground state (20 atoms, 24 k-points, further k-points of its own for the field's response): 40 s on 16 vCPUs (AMD EPYC).", "HSE06 DFPT permittivity and Born charges with their ground state (20 atoms, 36 k-points, further k-points of its own for the field's response): 4.8 min on 32 vCPUs (AMD EPYC).", "Together these used 10 vCPU-hours."]}}